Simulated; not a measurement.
{"formula": "BaNiF6", "space_group": "R-3m", "property": "electronic permittivity and Born charges", "method": {"name": "HSE06 perturbation theory, with the ions held, on the structure from r²SCAN+U (U = 2.4 eV on Ni)", "program": "dft", "known_error": "In our tests of HSE06 on 19 crystals without moments, the electronic permittivity was typically 2% from the measured one, and at worst 35% too low."}, "notes": ["The indices and the reflectance, at normal incidence, hold well below the gap and above the vibrations, and the polarisability is by Clausius and Mossotti's relation. A single permittivity is a mean over directions, and the single index and the reflectance follow from the mean electronic permittivity. The principal indices are listed lowest first, and the birefringence is their spread.", "Tensors have x along a and y in the plane of a and b, and a Born tensor is that of the atom at its site's listed position, with a row for each direction of the field.", "The remaining notes are on the crystal's structure and ground state.", "In a compound of low-spin Fe, Co or Ni without moments, the gap in r²SCAN+U can be too wide as well as too narrow."], "caution": "Some of these results are doubtful; see the notes after them.", "values": {"electronic_permittivity": 2.76, "refractive_index": 1.66, "principal_refractive_indices": [1.641, 1.641, 1.7], "birefringence": 0.06, "reflectance_below_the_gap": 0.062, "electronic_polarisability_Å3_per_formula_unit": 9.5, "electronic_permittivity_tensor": [[2.69, 0, 0], [0, 2.69, 0], [0, 0, 2.89]], "born_charges_e": [{"site": "Ba", "mean": 2.94, "tensor": [[2.83, 0, 0], [0, 2.83, 0], [0, 0, 3.15]]}, {"site": "Ni", "mean": 2.67, "tensor": [[2.52, 0, 0], [0, 2.52, 0], [0, 0, 2.98]]}, {"site": "F", "mean": -0.93, "tensor": [[-1.15, 0.44, -0.46], [0.44, -0.64, 0.26], [-0.5, 0.29, -1.02]]}]}, "structure": {"cell": {"a": 7.32, "c": 6.965}, "sites": [["Ba", "3a", 0, 0, 0], ["Ni", "3b", 0, 0, 0.5], ["F", "18h", 0.1126, 0.8874, 0.6517]], "relaxed_in": "r²SCAN+U (U = 2.4 eV on Ni)", "starting_structure": "a calculated one from the Materials Project"}, "ground_state": {"method": "r²SCAN+U", "program": "dft", "energy_above_hull_meV_per_atom": 0, "magnetic_order": "none"}, "notes_on_the_results": {"notes": ["The structure's stability wasn't tested in HSE06. In r²SCAN+U a vibration at Γ is imaginary, at 43i cm⁻¹.", "The remaining notes are on the crystal's structure and ground state.", "Learned potentials relaxed some other structures of this formula and put them higher, and DFT didn't calculate them, so one may still be lower."]}, "run_times": {"this_property": ["HSE06 single point (8 atoms, 54 k-points): 9 s on 16 vCPUs (AMD EPYC).", "HSE06 DFPT permittivity and Born charges with their ground state (8 atoms, 54 k-points, 96-point k-mesh for the field's response in a reduced basis, 3×3×3 k-mesh for the exact exchange in that response): 6.8 min on 16 vCPUs (AMD EPYC).", "Together these used 1.8 vCPU-hours."]}}